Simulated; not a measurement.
{"property": "the formation energy and dipole of a step, from a vicinal face", "crystal": "fcc Rh", "terrace": "(111)", "step": "the open step along [11-2]", "vicinal_face": "(132)", "PBEsol_sizes_ang": {"terraces' width": 5.34, "step's period": 4.62, "step's height": 2.18}, "series": ["The open step along [11-2] on Rh(111), by the terraces' width", "The open step along [11-2] between (111) terraces, on the (132) faces of fcc crystals, by the crystal"], "method": "Plane-wave PAW DFT in VASP 6.6.1, in r²SCAN+rVV10, PBEsol, RPBE and LDA, with the dataset Rh (made for PBE), a cutoff of 400 eV and 0.3 eV of first-order Methfessel–Paxton smearing, from which the energies are extrapolated to none. In rVV10, b is 11.95. PBEsol relaxed the atoms, keeping their symmetry, until no force passed 0.010 eV/Å, with rough real-space projectors and 27 k-points in the whole zone. Each method's energy is a single point on that structure, stretched to the method's own bulk lattice, on 143 k-points in PBEsol and as dense a mesh in the others. Each slab's energy includes a small correction for the truncation of its Ewald sum. The runs have no spin. There is no spin–orbit, zero-point or thermal term. No reconstruction was tried, though some real faces and edges have one.", "definitions": "A vicinal face is a regular staircase of terraces and steps, each one layer high. The step's energy is the face's energy less that of its terraces, for each period or length of step, so it includes the steps' interaction at this spacing. The terraces' part is read from a straight line through the energies of relaxed flat slabs of 4 to 12 layers, whose single points have 1764 k-points, at as many Rh atoms for the area projected on the terrace. That fit, and the mean that gives the terrace's work function, weight the thicker slabs more. The dipole is the fall in the work function from the flat terrace's, times the face's area for each period of step and the vacuum's permittivity, and is positive with its positive end outward. Each slab was cut from the bulk crystal with a centre of inversion, so that its two faces are alike, and no atom is held. Lengths are in Å, and atoms are listed from the outermost in. Neighbours are those within 3.20 Å as cut. An atom's move and the mean change in its distances to them are from the slab as cut. Its d centre is the mean energy of its filled d states, relative to the Fermi level.", "known_errors": "This method missed our check against 13 measured step energies, some of which are free energies at high temperature. r²SCAN+rVV10's median error was 17% (PBEsol 11%, LDA 14%, RPBE 41%), within our mark of 20%, but only 61% of clearly different pairs came in the right order, where we asked for 80%. Its eight values on Cu, Ag, Pt and Pb were all within 20%, and two on TiN(100) within 31%. On Nb(110) it was five times the measured value, whose surface probably held oxygen. Its dipoles were 28% under the measured one on Cu(111), and 76% under on Pt(111). In PBEsol tests, steps' energies on Cu(111), Cu(100), Ru(0001), Mo(110) and Ir(111) stayed within ±1.5% in slabs 16 to 24 Å thick. Al's were up to 17% higher at 18 Å than at 24 Å with a denser k-mesh and wider smearing, and their dipoles were up to 3.5 times as large, or of the other sign. From 24 to 36 Å, four of Al's then stayed within ±3%, though their dipoles still moved by 10 to 28%. One on Ir(110) varied by ±9% from 18 to 30 Å, one on Pb(100) by ±10% from 18 to 24 Å, and one on Pb(111) by ±13% from 18 to 36 Å. On wide terraces of Cu and Ag, a k-mesh 1.7 times as dense each way moved them by 1 to 3%. Relaxing in each method moved those on Cu, Ru, Mo and TiN(100) by at most 0.5%. None of 13 steps found a lower structure when shaken in a cell twice as long.", "step_energy_meV_per_period": {"r²SCAN+rVV10": 1099, "PBEsol": 1121, "RPBE": 885, "LDA": 1185}, "step_energy_meV_per_ang": {"r²SCAN+rVV10": 236.4, "PBEsol": 242.6, "RPBE": 187.7, "LDA": 257.6}, "agreement": "The methods agree on its sign, and their range is 28% of their mean.", "changes_in_PBEsol's_energy_per_period_in_numerical_checks": {"a slab about 13 Å thick in place of 18": "+4 meV (0%)", "a k-mesh about 1.25 times as coarse each way": "-2 meV (0%)", "the two flat slabs of the nearest thicknesses in place of the line through all": "-3 meV (0%)"}, "trial_with_spin": "In r²SCAN+rVV10, on the relaxation's k-mesh and begun with 1 μB on each transition-metal atom, the thinner slab kept up to 0.87 μB on an atom, and changed in energy by -32 meV for each period of step, with its terrace and all that lies beneath.", "vicinal_face's_surface_energy_J_per_m2": {"r²SCAN+rVV10": 3.074, "PBEsol": 2.938, "RPBE": 2.194, "LDA": 3.148}, "vicinal_face's_work_function_eV": {"r²SCAN+rVV10": 4.76, "PBEsol": 4.81, "RPBE": 4.52, "LDA": 5.08}, "step_dipole_debye_per_period": {"r²SCAN+rVV10": 0.338, "PBEsol": 0.339, "RPBE": 0.32, "LDA": 0.329}, "change_in_PBEsol's_dipole_on_the_thinner_slab": "-0.007 debye (2%)", "in_PBEsol": {"missing_neighbours_per_period_beyond_the_terraces'": 4.0, "estimate_from_the_terrace's_energy_and_square_roots_of_neighbour_counts_meV_per_period": 1434, "fall_in_the_step's_energy_by_relaxation_meV_per_period": 136, "slab": {"face": "(132)", "atoms": {"Rh": 33}, "thickness_in_the_terrace's_layers": 8.3, "cell_ang": [[4.622, 0.0, 0.0], [-1.541, 5.765, 0.0], [0.0, 0.0, 28.1]], "upper_face's_atoms_that_lack_neighbours": ["Rh at 0.00 2.42 21.96; 6 neighbours; moved by +0.00 -0.05 -0.16; bonds -2.8%; d centre -2.22 eV", "Rh at 2.31 1.24 21.52; 8 neighbours; moved by +0.00 +0.00 -0.10; bonds -1.4%; d centre -2.51 eV", "Rh at -0.01 0.01 21.06; 9 neighbours; moved by -0.01 +0.01 -0.05; bonds -1.1%; d centre -2.62 eV", "Rh at 0.76 4.53 20.61; 10 neighbours; moved by -0.01 +0.00 +0.01; bonds -0.4%; d centre -2.76 eV", "Rh at 3.06 3.33 20.13; 11 neighbours; moved by -0.02 +0.04 +0.03; bonds -0.3%; d centre -2.96 eV"]}}, "terrace's_surface_energy_J_per_m2": {"r²SCAN+rVV10": 2.615, "PBEsol": 2.445, "RPBE": 1.817, "LDA": 2.623}, "terrace's_work_function_eV": {"r²SCAN+rVV10": 5.23, "PBEsol": 5.29, "RPBE": 4.96, "LDA": 5.54}, "bulk_lattices_ang": {"r²SCAN+rVV10": {"a": 3.795}, "PBEsol": {"a": 3.774}, "RPBE": {"a": 3.848}, "LDA": {"a": 3.754}}, "doubts": ["Some of these results are doubtful; see the notes after them."], "notes_on_the_results": {"doubts": ["In r²SCAN+rVV10, spin lowers the thinner slab by 32 meV for each period of step, so that method's values, which are without spin, aren't of its lowest state. The other methods weren't tried with spin."]}, "run_times": ["r²SCAN+rVV10 fit of a bulk lattice, in VASP (1 atoms): 94 s on 16 vCPUs (AMD EPYC).", "PBEsol fit of a bulk lattice, in VASP (1 atoms): 28 s on 16 vCPUs (Intel Xeon).", "RPBE fit of a bulk lattice, in VASP (1 atoms): 28 s on 16 vCPUs (AMD EPYC).", "LDA fit of a bulk lattice, in VASP (1 atoms): 46 s on 16 vCPUs (AMD EPYC).", "PBEsol relaxation of a slab, in VASP (33 atoms): 301 s on 32 vCPUs (AMD EPYC).", "r²SCAN+rVV10 single point of a slab, in VASP (33 atoms): 3,556 s on 32 vCPUs (AMD EPYC).", "PBEsol relaxation of a slab, in VASP, 10 runs (4 to 24 atoms): 37 to 352 s each on 16 vCPUs (AMD EPYC).", "r²SCAN+rVV10 single point of a slab, in VASP, 12 runs (4 to 24 atoms): 109 to 976 s each on 16 vCPUs (AMD EPYC, Intel Xeon).", "PBEsol single point of a slab, in VASP, 2 runs (33 atoms): 556 to 1,442 s each on 32 vCPUs (AMD EPYC, Intel Xeon).", "PBEsol single point of a slab, in VASP, 10 runs (4 to 24 atoms): 33 to 914 s each on 16 vCPUs (AMD EPYC).", "RPBE single point of a slab, in VASP (33 atoms): 1,103 s on 32 vCPUs (AMD EPYC).", "RPBE single point of a slab, in VASP, 9 runs (4 to 12 atoms): 57 to 379 s each on 16 vCPUs (AMD EPYC, Intel Xeon).", "LDA single point of a slab, in VASP (33 atoms): 1,930 s on 32 vCPUs (AMD EPYC).", "LDA single point of a slab, in VASP, 9 runs (4 to 12 atoms): 38 to 440 s each on 16 vCPUs (AMD EPYC)."]}